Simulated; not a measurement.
{"formula": "NaPb2LaI8", "space_group": "P2/m", "property": "Bader charges", "method": {"name": "r²SCAN+rVV10, with Bader's analysis of the density", "program": "our DFT code", "known_error": "In our tests on over 100 crystals, our DFT code's and VASP's mean charges of an element differed by 0.01 e in the median, and by about 0.3 e at most, in perchlorates, where our DFT code's match a calculation with all the electrons."}, "notes": ["Sites are numbered by element in the order of the structure's list, and are given only where an element's atoms differ by 0.05 e or more.", "A Bader charge is not an oxidation state: in a salt it's usually smaller, and in an alloy it also counts how the atoms share the space.", "Our own script averages the atoms' charges, and gives any maximum of the density on a bond between two like atoms of a non-metal or metalloid to those atoms.", "The values leave out spin–orbit coupling.", "The remaining notes are on the crystal's structure and ground state.", "Without spin–orbit coupling, the gap in r²SCAN+rVV10 of a halide of Tl or Pb is typically about 10% too narrow.", "With spin–orbit coupling a gap in r²SCAN+rVV10 is usually too narrow, so it needn't be nearer the real one than the gap without."], "values": {"mean_charges_e": {"Na": 0.87, "Pb": 1.04, "La": 1.89, "I": -0.6}, "charges_of_unlike_sites_e": {"I1": -0.54, "I2": -0.59, "I3": -0.64}, "mean_basin_volumes_Å3": {"Na": 10.2, "Pb": 26.9, "La": 23.3, "I": 53.0}}, "structure": {"cell": {"a": 7.201, "b": 9.278, "c": 7.741, "beta": 90.47}, "sites": [["Na", "1a", 0, 0, 0], ["Pb", "2l", 0.5, 0.2393, 0.5], ["La", "1b", 0, 0.5, 0], ["I", "2m", 0.2439, 0, 0.6546], ["I", "2n", 0.2379, 0.5, 0.6558], ["I", "4o", 0.2531, 0.2499, 0.1495]], "relaxed_in": "r²SCAN+rVV10", "starting_structure": "a calculated one from the Alexandria database"}, "ground_state": {"method": "r²SCAN+rVV10", "program": "our DFT code", "energy_above_hull_meV_per_atom": 56, "magnetic_order": "none"}, "run_times": {"this_property": ["Our DFT code, r²SCAN+rVV10 single point with Bader charges (12 atoms, 72 k-points): 25 s on 16 vCPUs (Intel Xeon)."]}}